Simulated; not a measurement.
{"title": "On amorphous AlOF, one Al atom takes 3 Br in exchange for the surface's halide", "sort": "ligand exchange", "process": "A model of a step in thermal atomic layer etching. Materials and reagents are varied systematically, so this pair needn't be a known or workable etch.", "surface": "amorphous AlOF. The reacting atom is one of the top Al atoms, chosen for its bonds to F. As prepared it has 4 F and 2 O as neighbours, of which 1 F is terminal. But the starting surface here is a rebuilt form that a search found, 0.21 eV below the prepared one in r²SCAN+rVV10, in which the Al atom has 4 F and 2 O as neighbours. An O and an F have also traded sites about 5 Å from that atom, which gives 0.05 eV of that gain.", "notation": "Each energy is that of its equation's right side less the left, so it's negative where energy is released. What isn't in square brackets is a gas.", "series": [{"series": "On fluorides and fluorinated surfaces, a metal atom takes 3 Br in exchange for the surface's halide", "what_changes": "the surface", "here": "amorphous AlOF"}, {"series": "On amorphous AlOF, one Al atom takes 3 of an anionic ligand in exchange for the surface's halide", "what_changes": "the ligand", "here": "Br"}, {"series": "On amorphous AlOF, one Al atom takes one Br after another", "what_changes": "their number", "here": 3}, {"series": "On fluorides and fluorinated surfaces, a metal atom takes as many Br as its valence", "what_changes": "the surface", "here": "amorphous AlOF"}], "method": {"slab": "The slab is the lowest of 16 melts that were quenched within about 25 ps by the learned potential PET-MAD with D3(BJ). Both its sides were relaxed in r²SCAN+rVV10 before its lowest atoms were held. For this record DFT relaxed all but the 50 held atoms of the slab's 108 (Al₃₆O₃₆F₃₆), in a periodic cell of 11.80 by 11.80 Å at 90° (1.39 nm²) that is 30 Å high.", "dft": "Plane-wave PAW DFT in our DFT code, with a cutoff of 570 eV (around which the plane waves fade out), the Γ point alone, Gaussian smearing of 0.02 eV and a dipole correction. Each gas is one molecule in a box, at the same cutoff. Structures were converged on r²SCAN+rVV10's own forces, to 0.03 eV/Å unless a doubt says otherwise, by our optimiser, in which a learned potential only chooses the next point. Each energy is then a single point with a search for lower electronic states, magnetic ones included. The values in HSE06-D3(BJ), rev-vdW-DF2, RPBE and ωB97M-V are such single points on r²SCAN+rVV10's structures, and not those methods' own minima or saddles. RPBE has no dispersion term, so can put a state that dispersion binds, as it does a large adsorbed molecule, far too high.", "search": "Each changed surface was searched with the potential PET-MAD-S 1.6, learned from r²SCAN without spin, with D3(BJ) added, in 432 to 672 relaxations from random starts, short hot dynamics, ligands placed anew and hops of anions. Only forms in which every ligand is whole and bonded to the reacting atom, and no other metal atom has moved by over 1.6 Å, were counted. Those counts include a deeper search, from new starts and with more moves of anions, for the starting surface, the surface with 2 Br on its Al atom and 2 F fewer, the surface with 3 Br on its Al atom and 3 F fewer and the surface without its Al atom and 3 F. The prepared surface stays the start unless DFT puts another form over 0.1 eV lower. A further search began from a form of the state before that DFT had relaxed. The vacancy was also searched without the limit on moves. More starts were then made from these states' forms and their relatives' (with other ligands, or more or fewer, on this slab or a like one), and most were first relaxed and ranked with a second learned potential. Such a start led DFT to the given form of [the starting surface], [the surface with 2 Br on its Al atom and 2 F fewer], [the surface without its Al atom and 3 F] and [the surface without its Al atom and 3 F, with its other metal atoms free to change sites]. This record's counts and times leave out that ranking, and the starts that weren't kept. Molecules' shapes and spins were searched with the learned potential OrbMol-v2. DFT relaxed the lowest one or few of each, and its own lowest is given. A lower form may exist."}, "known_errors": ["This sort missed our check against the temperatures at which chlorosilanes and TiCl₄ begin to etch fluoride powders, which tests only an order. Over 17 cases, the energy of an atom's whole removal from one flat face in r²SCAN+rVV10 put 28 of 38 like pairs (74%) in the measured order, where the mark was 75% and chance gives 50%. Those cases rest on seven slabs, and no other ligand or sort of surface was tested.", "A search with twice the effort and another seed led DFT to a form of one of the changed surfaces over 0.1 eV lower in 11 of 46 repeated cases (by up to 1.33 eV). Those repeats were made without any deeper search. On halides, slabs with 1.5 to 2.1 times the atoms changed 12 cases' energies by 0.076 eV on average (2.1% of their mean size), and by at most 0.22. VASP, on the same structures and where it found the same total moments, changed 26 cases' energies by 0.035 eV on average (1.3% of their mean size), and by at most 0.18. A finer k-mesh changed 24 cases' energies by 0.007 eV on average (0.2% of their mean size), and by at most 0.08.", "With two or more ligands on the atom, one search alone can miss a far lower form. ", "Molecules and crystals passed our check of the changes between like cases, against measured or tabulated enthalpies, which include the vibrations that these energies lack. r²SCAN+rVV10's mean errors, with their shares of the enthalpies' mean size, were 0.17 eV (5%) for 19 sublimations of halides, 0.10 eV (9%) for 13 gaseous dimers and adducts, 0.31 eV (33%) for 9 gas reactions that each exchange two to four F for Cl (half of it from InF₃ alone) and 0.33 eV (35%) for 4 reactions that form gaseous acetylacetonates. In the first two groups its values mostly lie above the enthalpies. On r²SCAN+rVV10's structures the four shares were 4, 8, 50 and 52% in HSE06-D3(BJ); 11, 10, 39 and 46% in rev-vdW-DF2; 43, 42, 41 and 53% in RPBE; 4, 5, 35 and 24% in ωB97M-V.", "Energies are electronic ones, extrapolated to no smearing, with no zero-point, thermal or entropy terms and no spin–orbit coupling. They hold for this slab and coverage, and the slab's size wasn't varied for this case.", "These are differences between minima. No barrier was calculated, nor any decomposition of the ligands, and each gas is the one written molecule, though some would condense or form larger ones."], "doubts": ["An amorphous surface has many unlike sites, and this is one site of one small model."], "values": [{"quantity": "energy to take up the last ligand from its acid", "definition": "[the surface with 2 Br on its Al atom and 2 F fewer] + HBr → [the surface with 3 Br on its Al atom and 3 F fewer] + HF", "eV": {"r²SCAN+rVV10": 1.08, "HSE06-D3(BJ)": 0.79, "rev-vdW-DF2": 1.1, "RPBE": 1.3, "ωB97M-V": 1.05}, "agreement": "The 4 methods with dispersion agree on the sign, and span 0.31 eV, or 29% of r²SCAN+rVV10's value. RPBE, without dispersion, has the same sign as r²SCAN+rVV10."}, {"quantity": "energy for the atom to leave with its ligands", "definition": "[the surface with 3 Br on its Al atom and 3 F fewer] → [the surface without its Al atom and 3 F] + AlBr₃", "eV": {"r²SCAN+rVV10": 4.41, "HSE06-D3(BJ)": 4.49, "rev-vdW-DF2": 3.45, "RPBE": 0.95, "ωB97M-V": 4.43}, "agreement": "The 4 methods with dispersion agree on the sign, and span 1.04 eV, or 24% of r²SCAN+rVV10's value. RPBE, without dispersion, has the same sign as r²SCAN+rVV10."}, {"quantity": "energy for the atom to leave as its plain halide", "definition": "[the starting surface] → [the surface without its Al atom and 3 F] + AlF₃", "eV": {"r²SCAN+rVV10": 5.57, "HSE06-D3(BJ)": 5.24, "rev-vdW-DF2": 4.59, "RPBE": 2.79, "ωB97M-V": 5.41}, "agreement": "The 4 methods with dispersion agree on the sign, and span 0.98 eV, or 18% of r²SCAN+rVV10's value. RPBE, without dispersion, has the same sign as r²SCAN+rVV10."}, {"quantity": "energy of the whole removal from this site", "definition": "[the starting surface] + 3 HBr → [the surface without its Al atom and 3 F] + AlBr₃ + 3 HF", "eV": {"r²SCAN+rVV10": 6.24, "HSE06-D3(BJ)": 5.62, "rev-vdW-DF2": 5.32, "RPBE": 3.39, "ωB97M-V": 6.07}, "agreement": "The 4 methods with dispersion agree on the sign, and span 0.92 eV, or 15% of r²SCAN+rVV10's value. RPBE, without dispersion, has the same sign as r²SCAN+rVV10."}, {"quantity": "energy of the vacancy's healing", "definition": "[the surface without its Al atom and 3 F] → [the surface without its Al atom and 3 F, with its other metal atoms free to change sites]", "eV": {"HSE06-D3(BJ)": -0.72, "rev-vdW-DF2": -0.57, "RPBE": -0.14, "ωB97M-V": -0.73}}, {"quantity": "dimerisation energy of the product", "definition": "2 AlBr₃ → (AlBr₃)₂", "eV": {"r²SCAN+rVV10": -1.28, "HSE06-D3(BJ)": -1.35, "rev-vdW-DF2": -1.13, "RPBE": -0.78, "ωB97M-V": -1.25}, "agreement": "The 4 methods with dispersion agree on the sign, and span 0.22 eV, or 17% of r²SCAN+rVV10's value. RPBE, without dispersion, has the same sign as r²SCAN+rVV10."}, {"quantity": "energy to take up the last ligand from another reagent", "definition": "[the surface with 2 Br on its Al atom and 2 F fewer] + SiBr₄ → [the surface with 3 Br on its Al atom and 3 F fewer] + SiFBr₃", "eV": {"r²SCAN+rVV10": 0.53, "HSE06-D3(BJ)": 0.39, "rev-vdW-DF2": 0.62, "RPBE": 0.84, "ωB97M-V": 0.51}, "agreement": "The 4 methods with dispersion agree on the sign, and span 0.23 eV, or 43% of r²SCAN+rVV10's value. RPBE, without dispersion, has the same sign as r²SCAN+rVV10."}, {"quantity": "energy of the whole removal from this site by that reagent", "definition": "[the starting surface] + 3 SiBr₄ → [the surface without its Al atom and 3 F] + AlBr₃ + 3 SiFBr₃", "eV": {"r²SCAN+rVV10": 4.59, "HSE06-D3(BJ)": 4.41, "rev-vdW-DF2": 3.88, "RPBE": 2.01, "ωB97M-V": 4.46}, "agreement": "The 4 methods with dispersion agree on the sign, and span 0.71 eV, or 15% of r²SCAN+rVV10's value. RPBE, without dispersion, has the same sign as r²SCAN+rVV10."}], "notes": ["In the search for the surface with 2 Br on its Al atom and 2 F fewer, the learned potential met a form 0.21 eV below the given one, in which a ligand was no longer bonded to the reacting atom, and which DFT didn't calculate. That form was passed over, so the state may be metastable.", "With 2 Br, a ligand is mainly bonded to a neighbouring Al atom.", "In the search for the surface with 3 Br on its Al atom and 3 F fewer, the learned potential met a form 0.22 eV below its own lowest, in which a ligand was no longer bonded to the reacting atom, and which DFT didn't calculate. That form was passed over, so the state may be metastable.", "With 3 Br, 1 of the surface's own O has changed site. That state's energy includes this, on which the methods can differ much.", "With 3 Br, a ligand is mainly bonded to a neighbouring Al atom.", "Around the vacancy, 1 of the surface's own O has changed site. That state's energy includes this, on which the methods can differ much.", "The energies of leaving and removal are to the vacancy at the atom's own site. Adding the energy of healing gives them once its neighbours have moved."], "states": {"about": "All of these are r²SCAN+rVV10's, unless a key names another method. An atom's number is its place in the cell, and a bonded neighbour is any atom within about 1.3 times the sum of the covalent radii. A slab's gap and edges are those of the whole thin slab at its k-points, surface states and underside included, so they aren't the material's own. Where a molecule has no bound empty level, its LUMO is a state of its box. The dipole is the whole cell's, and is positive where its positive end is on top. Numbers differ from state to state. Positions are those of the reacting atom, its ligands and their bonded neighbours, or of the atoms around a vacancy, with the vacuum along +z.", "each": [{"state": "the starting surface", "formula": "Al₃₆O₃₆F₃₆", "other_starts_relaxed_by_dft_lie_higher_by_eV": [0.05, 0.17, 0.21], "bonded_neighbours_Å": {"Al1": "F51 1.67, F59 1.93, F38 1.97, F57 2.10, O92 1.83, O83 1.92"}, "bonds_that_tie_it_to_the_surface_Å": {"Al1": [1.83, 1.92, 1.93, 1.97, 2.1]}, "bader_charges_e": {"Al1": 2.63}, "gap_eV": {"r²SCAN+rVV10": 4.72, "HSE06-D3(BJ)": 5.81}, "band_edges_from_the_vacuum_eV": {"r²SCAN+rVV10": {"highest_filled": -8.17, "lowest_empty": -3.46}, "HSE06-D3(BJ)": {"highest_filled": -9.03, "lowest_empty": -3.23}}, "dipole_e_Å": -0.18, "positions_Å": "Al1 8.30 4.44 13.32; F38 10.25 4.76 13.24; F51 8.59 3.05 14.20; F57 8.59 6.01 14.68; F59 6.50 4.71 13.95; O83 7.48 3.70 11.75; O92 8.21 5.95 12.31"}, {"state": "the surface with 2 Br on its Al atom and 2 F fewer", "formula": "Al₃₆O₃₆Br₂F₃₄", "other_starts_relaxed_by_dft_lie_higher_by_eV": [0.07, 0.07, 0.61, 0.65, 0.92, 0.92, 1.13], "bonded_neighbours_Å": {"Al1": "O90 1.82, O81 1.85, F38 1.91, F57 1.94, Br107 2.32, Br108 2.98"}, "bonds_that_tie_it_to_the_surface_Å": {"Al1": [1.82, 1.85, 1.91, 1.94]}, "ligands'_bonds_to_metal_atoms_Å": ["Br: Br107–Al1 2.32", "Br: Br108–Al1 2.98, Br108–Al3 2.30"], "rise_from_its_starting_place_Å": -0.07, "bader_charges_e": {"Al1": 2.56, "Br107": -0.77, "Br108": -0.78, "sum over the ligands": -1.55}, "gap_eV": {"r²SCAN+rVV10": 4.73, "HSE06-D3(BJ)": 5.53}, "dipole_e_Å": -0.23}, {"state": "the surface with 3 Br on its Al atom and 3 F fewer", "formula": "Al₃₆O₃₆Br₃F₃₃", "other_starts_relaxed_by_dft_lie_higher_by_eV": [0.19, 0.27, 0.32], "bonded_neighbours_Å": {"Al1": "F55 1.82, O89 1.83, O80 1.86, Br106 2.41, Br108 2.53, Br107 2.99"}, "bonds_that_tie_it_to_the_surface_Å": {"Al1": [1.82, 1.83, 1.86]}, "ligands'_bonds_to_metal_atoms_Å": ["Br: Br106–Al1 2.41", "Br: Br107–Al1 2.99, Br107–Al3 2.34", "Br: Br108–Al1 2.53, Br108–Al21 2.35"], "rise_from_its_starting_place_Å": -0.12, "bader_charges_e": {"Al1": 2.53, "Br106": -0.77, "Br107": -0.79, "Br108": -0.8, "sum over the ligands": -2.36}, "gap_eV": {"r²SCAN+rVV10": 4.65, "HSE06-D3(BJ)": 5.43}, "band_edges_from_the_vacuum_eV": {"r²SCAN+rVV10": {"highest_filled": -8.24, "lowest_empty": -3.59}, "HSE06-D3(BJ)": {"highest_filled": -8.78, "lowest_empty": -3.35}}, "dipole_e_Å": -0.31, "positions_Å": "Al1 8.47 4.27 13.20; Al3 8.12 7.31 13.66; Al21 5.37 6.00 13.52; F55 10.25 4.56 12.94; O80 7.53 3.65 11.73; O89 8.20 5.90 12.40; Br106 9.17 2.40 14.55; Br107 9.43 6.21 15.27; Br108 6.44 4.27 14.69"}, {"state": "HBr", "formula": "HBr", "bonded_neighbours_Å": {"H1": "Br2 1.42"}, "bader_charges_e": {"H1": 0.13, "Br2": -0.13}}, {"state": "HF", "formula": "HF", "bonded_neighbours_Å": {"H1": "F2 0.92"}, "bader_charges_e": {"H1": 0.72, "F2": -0.72}}, {"state": "the surface without its Al atom and 3 F", "formula": "Al₃₅O₃₆F₃₃", "other_starts_relaxed_by_dft_lie_higher_by_eV": [0.07, 0.2, 0.29, 0.48], "bonded_neighbours_Å": {"F53": "Al2 1.87, Al7 2.02, Al22 2.11", "F55": "Al20 1.65", "O79": "Al6 1.68, Al22 1.73", "F37": "Al30 1.81, Al2 2.04", "Al22": "O79 1.73, O78 1.76, O81 1.82, O70 1.88, F53 2.11", "Al2": "O77 1.79, O100 1.83, O98 1.85, F53 1.87, F37 2.04", "Al30": "O94 1.76, O83 1.76, F37 1.81, F41 1.97, F54 2.11", "Al7": "O77 1.74, O97 1.76, O70 1.77, O83 1.82, F53 2.02"}, "gap_eV": {"r²SCAN+rVV10": 4.29, "HSE06-D3(BJ)": 5.41}, "dipole_e_Å": -0.19, "positions_Å": "Al2 20.20 7.27 13.61; Al7 21.09 7.03 10.95; Al22 18.78 5.18 10.91; Al30 23.31 5.81 12.74; F37 21.96 6.26 13.87; F53 20.14 5.91 12.34; F55 18.23 4.63 14.16; O79 19.24 3.65 11.57"}, {"state": "AlBr₃", "formula": "AlBr₃", "bonded_neighbours_Å": {"Al1": "Br4 2.22, Br3 2.22, Br2 2.22"}, "bader_charges_e": {"Al1": 2.34, "Br2": -0.78, "Br3": -0.78, "Br4": -0.78}, "homo_lumo_gap_eV": {"r²SCAN+rVV10": 5.58, "HSE06-D3(BJ)": 6.14}, "positions_Å": "Al1 8.40 7.67 7.59; Br2 6.44 6.99 6.78; Br3 9.19 6.76 9.46; Br4 9.55 9.24 6.53"}, {"state": "AlF₃", "formula": "AlF₃", "bonded_neighbours_Å": {"Al1": "F4 1.63, F3 1.63, F2 1.63"}, "bader_charges_e": {"Al1": 2.6, "F4": -0.87}}, {"state": "the surface without its Al atom and 3 F, with its other metal atoms free to change sites", "formula": "Al₃₅O₃₆F₃₃", "other_starts_relaxed_by_dft_lie_higher_by_eV": [0.17, 0.2, 0.35, 0.63, 0.95, 1.04], "bonded_neighbours_Å": {"Al34": "F50 1.65, O79 1.75, O88 1.78, O98 1.83", "F50": "Al34 1.65", "O88": "Al34 1.78, Al7 1.92, Al2 2.00, Al22 2.03", "O79": "Al34 1.75, Al6 1.76, Al22 1.91", "Al2": "O77 1.76, O98 1.86, O88 2.00, F54 1.80, F37 1.88", "F37": "Al30 1.85, Al2 1.88", "Al20": "F40 1.66, O81 1.78, O86 1.79, O98 1.84", "Al30": "O83 1.74, O94 1.74, F37 1.85, F41 1.93, F55 2.10"}, "gap_eV": {"r²SCAN+rVV10": 4.68, "HSE06-D3(BJ)": 5.76}, "dipole_e_Å": -0.18}, {"state": "(AlBr₃)₂", "formula": "Al₂Br₆", "bonded_neighbours_Å": {"Al1": "Br4 2.23, Br3 2.23, Br7 2.43, Br2 2.43", "Al5": "Br6 2.23, Br8 2.23, Br2 2.43, Br7 2.43"}, "bader_charges_e": {"Al1": 2.37, "Al5": 2.37, "Br8": -0.78}}, {"state": "SiBr₄", "formula": "SiBr₄", "bonded_neighbours_Å": {"Si1": "Br4 2.19, Br3 2.19, Br5 2.19, Br2 2.19"}, "bader_charges_e": {"Si1": 2.72, "Br5": -0.68}}, {"state": "SiFBr₃", "formula": "SiBr₃F", "bonded_neighbours_Å": {"Si1": "F2 1.58, Br3 2.18, Br4 2.18, Br5 2.18"}, "bader_charges_e": {"Si1": 2.94, "F2": -0.86, "Br5": -0.69}}]}, "run_times": ["r²SCAN+rVV10 relaxation in our DFT code, with the learned potential PET-MAD choosing the steps, 39 runs (104 to 108 atoms): 36 to 246 s each on 16 vCPUs (AMD EPYC, AMD EPYC 9755, Intel Xeon, Intel Xeon 6975P-C).", "r²SCAN+rVV10 single point in our DFT code, with a search for lower electronic states, 39 runs (104 to 108 atoms): 45 to 406 s each on 16 vCPUs (AMD EPYC, AMD EPYC 9755, Intel Xeon, Intel Xeon 6975P-C).", "search for low forms with the learned potential PET-MAD and D3(BJ), 15 runs (104 to 108 atoms): 683 to 4,035 s each on 16 vCPUs (AMD EPYC, Intel Xeon).", "search for low forms with the learned potential PET-MAD and D3(BJ) (108 atoms): 3,454 s on 32 vCPUs (AMD EPYC).", "rev-vdW-DF2 single point in our DFT code, with a search for lower electronic states, 5 runs (104 to 108 atoms): 48 to 78 s each on 16 vCPUs (AMD EPYC, AMD EPYC 9755).", "RPBE single point in our DFT code, with a search for lower electronic states, 5 runs (104 to 108 atoms): 40 to 82 s each on 16 vCPUs (AMD EPYC 9755, Intel Xeon).", "HSE06-D3(BJ) single point in our DFT code, with a search for lower electronic states, 5 runs (104 to 108 atoms): 12 to 29 s each on one H100.", "ωB97M-V single point in our DFT code, with a search for lower electronic states, 5 runs (104 to 108 atoms): 26 to 35 s each on one H100.", "search for a molecule's low forms with the learned potential OrbMol-v2, 7 runs (2 to 7 atoms): 9 to 25 s each on 8 vCPUs (AMD EPYC, Intel Xeon).", "r²SCAN+rVV10 relaxation of a molecule in our DFT code, with the learned potential OrbMol-v2 choosing the steps, 7 runs (2 to 8 atoms): 12 to 18 s each on 16 vCPUs (AMD EPYC).", "r²SCAN+rVV10 single point of a molecule in our DFT code, with a search for lower electronic states, 6 runs (2 to 5 atoms): 29 to 37 s each on 8 vCPUs (AMD EPYC).", "rev-vdW-DF2 single point of a molecule in our DFT code, with a search for lower electronic states, 6 runs (2 to 5 atoms): 18 to 25 s each on 8 vCPUs (AMD EPYC).", "RPBE single point of a molecule in our DFT code, with a search for lower electronic states, 6 runs (2 to 5 atoms): 9 to 13 s each on 8 vCPUs (AMD EPYC).", "HSE06-D3(BJ) single point of a molecule in our DFT code, with a search for lower electronic states, 3 runs (2 to 4 atoms): 19 to 21 s each on 8 vCPUs (AMD EPYC).", "ωB97M-V single point of a molecule in our DFT code, with a search for lower electronic states, 3 runs (2 to 4 atoms): 59 to 66 s each on 8 vCPUs (AMD EPYC).", "HSE06-D3(BJ) single point of a molecule in our DFT code, with a search for lower electronic states (4 atoms): 9 s on one H100.", "ωB97M-V single point of a molecule in our DFT code, with a search for lower electronic states, 3 runs (4 to 8 atoms): 15 to 20 s each on one H200.", "r²SCAN+rVV10 single point of a molecule in our DFT code, with a search for lower electronic states (8 atoms): 24 s on 16 vCPUs (AMD EPYC).", "rev-vdW-DF2 single point of a molecule in our DFT code, with a search for lower electronic states (8 atoms): 16 s on 16 vCPUs (AMD EPYC).", "RPBE single point of a molecule in our DFT code, with a search for lower electronic states (8 atoms): 9 s on 16 vCPUs (AMD EPYC).", "HSE06-D3(BJ) single point of a molecule in our DFT code, with a search for lower electronic states, 3 runs (5 to 8 atoms): 11 to 13 s each on one H200.", "ωB97M-V single point of a molecule in our DFT code, with a search for lower electronic states (5 atoms): 17 s on one H100."]}